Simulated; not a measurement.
{"material": "amorphous SiO₂/largely crystalline HfO₂ with an oxide layer of Ga, at 10.9×10¹⁴ cations/cm²", "family": "thinner and thicker dipole layers between amorphous silica and largely crystalline hafnia", "design": {"dopant": "Ga", "codopant": null, "share": 50, "cations": 12}, "added_cations_1e14_per_cm2": {"Ga": 10.88}, "method": "Learned potentials made this structure. NEP89 quenched the two films, and PET-MAD relaxed them, and then, with every mass set to 25 u, melted the middle of the stack at 5000 K, held it at 3200 K for 4.5 ps, cooled it to 1400 K in 9 ps and then to 100 K, and relaxed it. r²SCAN at 500 eV (PAW, Γ point, dipole correction) then relaxed it for up to 12 steps, towards 0.12 eV/Å. Atoms tagged 0 stayed where the potentials put them, and those tagged 2 moved as one body. The undoped stacks' and crystalline oxides' values were calculated beforehand in the DFT code, with the same PAW files. A threshold shift is the vacuum step of a blank, which is the same stack with a layer of HfO₂, less this stack's. The blank's layer has as many cations as this one. What HSE06 adds to the blank is taken from a blank with eight. No cell was tested for whether bonds still join the silica to the hafnia.", "check_against_measurements": "At this dose the method failed its check. With La, Al and Y, mean shifts from the blank were 0.37 V off, where predicting no shift gives 0.29, though the three came out in the measured order. From the stack with no layer, which wasn't the check's zero, they were 0.20 V off. The measured values were interpolated or scaled from other doses, and the other elements and quantities are unchecked at this one. No measured shift was compared for Ga.", "limits": "There is no silicon channel, gate metal or fixed charge, and the layer was put at the interface by hand. The potentials have no explicit long-range electrostatics. PET-MAD's energies favour large dipoles more than r²SCAN's do, so it probably exaggerates differences between layers. The slab's free faces can set its gap. The melt's height is fixed by an assumed volume for each oxide, which the added thickness mostly repeats.", "note": "This is one small glass. Its step scatters from glass to glass by 0.6 to 1.2 V, depending on the layer, so only the mean of many is a prediction. A state's shares are as the DFT code divides it among the atoms, and another division would give other shares.", "zero_of_the_shifts": "The blank only adds HfO₂ to HfO₂, which should shift nothing, yet its vacuum step lies 0.41 ± 0.05 V from that of the stack with no layer, for an unknown cause. So the zero of these shifts is unsure by about that much, and those from the blank were mostly more negative than the measured ones.", "threshold_shift_of_all_cells_V": {"mean": 0.132, "standard_error": 0.076, "cells": 128, "mean_from_the_stack_with_no_layer": 0.542}, "r2SCAN": {"vacuum_step_hafnia_less_silica_eV": -2.868, "slab_gap_eV": 3.084, "highest_filled_state_shares": {"O": 0.96, "Si": 0.03, "Hf": 0.0, "Ga": 0.02}, "lowest_empty_state_shares": {"O": 0.51, "Si": 0.01, "Hf": 0.23, "Ga": 0.24}, "threshold_shift_V": 0.952, "largest_force_left_eV_per_angstrom": 0.089, "dopants": {"Ga": {"effective_coordination_number": 4.08, "oxygen_bond_angstrom": 1.884, "share_of_its_oxygens_on_Si": 0.34, "share_of_its_oxygens_on_Hf": 0.57}}, "Si_O_Si_bridges": 40, "oxygens_on_one_Si": 16, "O_O_bonds": 0}, "structure_from_the_learned_potentials": {"cell_angstrom": [10.5, 10.5, 30.0], "elements": "O Si Si Si O O O Si O O O Si Si O Si O Si Si Si O Si O O Si O O O Si Si O O O O O Si O O Si O O Si O O O O Si O O Si O O O O Si O Si O O O Si Si O O Si O O O O O O O O O O O O O O O Hf O O O Hf O O O Hf O O Hf O Hf O O O O Hf O O O Hf O O Hf O O Hf Hf Hf O O O Hf O Hf O O O O O Hf Hf Hf Hf O O O Hf Hf O O Hf O O O Hf Hf Hf O Hf O O O O O Ga O O O O Ga O O Ga Ga O O O Ga Ga O Ga Ga O O O Ga Ga Ga O O Ga O", "tags": "001111000001101110010001101001100011101001111100110101001111100011011110122121111112121212212111211222211221211221212212121221111222122211212221111111111111111111111111111111", "positions_angstrom": [[3.377, 3.662, 6.096], [4.443, 4.417, 7.08], [7.167, 6.566, 9.289], [1.973, 9.57, 16.247], [0.284, 1.978, 15.535], [1.997, 6.057, 13.605], [4.053, 10.207, 8.545], [3.452, 9.07, 7.542], [10.32, 10.194, 5.91], [0.429, 7.787, 7.193], [9.6, 4.135, 7.408], [3.198, 9.692, 12.634], [4.66, 0.194, 9.961], [0.727, 4.237, 5.453], [7.89, 4.338, 13.465], [4.196, 1.724, 10.034], [3.482, 6.676, 13.478], [1.226, 7.245, 8.542], [0.24, 4.218, 8.526], [6.256, 4.442, 15.753], [5.361, 7.169, 7.025], [0.87, 9.965, 8.365], [9.397, 2.346, 5.419], [9.749, 7.586, 10.826], [0.904, 1.254, 10.136], [4.699, 8.564, 6.638], [8.033, 2.272, 10.214], [9.644, 3.925, 5.821], [10.428, 0.563, 9.04], [3.548, 8.271, 13.361], [9.029, 0.022, 9.725], [4.219, 6.012, 6.958], [7.773, 5.666, 8.052], [6.551, 6.678, 6.033], [1.286, 2.28, 11.353], [4.894, 3.877, 11.154], [10.003, 3.963, 9.885], [0.819, 9.331, 6.865], [3.275, 6.476, 18.829], [2.749, 7.837, 8.38], [1.814, 3.294, 6.299], [8.418, 7.387, 9.881], [10.269, 2.6, 11.922], [3.784, 0.3, 13.67], [6.408, 5.005, 13.171], [5.738, 5.96, 15.628], [6.019, 4.172, 6.688], [0.948, 5.666, 8.638], [7.704, 0.68, 10.463], [6.299, 0.153, 9.827], [9.992, 1.498, 7.787], [9.471, 8.775, 11.866], [1.41, 1.772, 5.889], [3.841, 3.279, 10.069], [2.364, 9.515, 6.414], [7.235, 5.285, 6.543], [4.317, 6.127, 12.209], [2.291, 3.385, 10.629], [0.538, 7.859, 9.871], [9.11, 3.208, 10.962], [5.564, 5.214, 11.748], [4.112, 3.984, 8.605], [5.928, 7.349, 8.553], [10.37, 1.303, 6.205], [6.474, 5.834, 10.566], [8.3, 4.161, 11.932], [1.483, 3.366, 7.897], [7.484, 0.535, 12.047], [4.012, 9.866, 11.209], [10.112, 6.235, 11.665], [5.78, 9.022, 17.553], [8.346, 4.826, 5.426], [6.933, 1.169, 18.957], [3.47, 5.375, 22.763], [10.469, 0.124, 22.76], [8.725, 1.451, 20.824], [6.969, 7.902, 22.573], [5.291, 3.943, 20.675], [1.928, 4.022, 20.454], [3.326, 7.93, 20.475], [5.111, 6.648, 20.845], [1.674, 1.576, 20.912], [1.245, 10.408, 17.427], [10.47, 3.901, 24.149], [5.179, 1.88, 17.066], [8.718, 2.607, 24.52], [8.616, 3.991, 20.343], [1.719, 1.238, 23.043], [1.69, 3.665, 17.392], [5.219, 7.86, 24.529], [3.47, 3.9, 24.146], [0.016, 1.878, 18.86], [5.221, 1.237, 23.043], [8.954, 9.647, 17.065], [10.299, 9.612, 19.71], [6.786, 3.895, 18.501], [3.468, 2.649, 22.56], [5.17, 0.064, 19.031], [5.186, 1.386, 20.819], [1.723, 5.048, 24.58], [3.469, 0.122, 22.757], [8.72, 6.493, 23.06], [1.719, 2.607, 24.514], [10.095, 7.707, 14.41], [8.605, 5.209, 18.564], [8.72, 10.304, 24.577], [10.47, 5.377, 22.768], [6.924, 7.867, 20.513], [10.469, 9.157, 24.156], [1.624, 0.12, 19.433], [0.061, 4.952, 19.094], [5.22, 2.606, 24.515], [10.462, 2.652, 22.562], [3.954, 7.941, 17.214], [5.22, 5.046, 24.579], [8.853, 0.386, 18.847], [10.461, 7.904, 22.574], [8.717, 7.861, 24.535], [8.697, 1.581, 17.025], [6.968, 2.65, 22.56], [8.665, 6.881, 17.19], [8.719, 1.24, 23.046], [6.984, 2.7, 20.367], [5.222, 6.489, 23.057], [6.971, 3.899, 24.148], [7.725, 9.171, 19.266], [3.82, 3.901, 18.617], [1.56, 6.873, 20.869], [3.554, 2.76, 20.454], [3.47, 9.156, 24.152], [6.972, 5.376, 22.765], [1.721, 10.302, 24.574], [0.019, 3.148, 20.475], [5.218, 10.302, 24.575], [1.717, 7.861, 24.527], [8.721, 5.048, 24.581], [6.995, 2.717, 16.471], [5.24, 5.312, 19.147], [6.97, 9.155, 24.155], [6.975, 6.428, 19.121], [1.72, 6.49, 23.057], [6.97, 0.122, 22.76], [3.467, 7.9, 22.572], [8.86, 7.1, 20.867], [2.006, 1.92, 12.731], [5.191, 6.279, 17.174], [3.376, 2.61, 17.284], [1.134, 10.137, 14.964], [2.037, 9.385, 20.882], [9.011, 5.328, 14.195], [1.585, 9.668, 12.445], [4.587, 0.757, 15.263], [8.96, 4.061, 16.994], [3.397, 9.16, 18.758], [10.46, 2.942, 17.082], [9.777, 0.377, 15.883], [2.076, 7.973, 16.503], [9.186, 0.036, 14.175], [3.162, 2.019, 15.541], [7.698, 1.067, 13.712], [7.59, 8.428, 17.469], [4.33, 6.329, 14.872], [1.951, 4.972, 18.803], [0.233, 6.309, 13.321], [3.373, 1.312, 18.898], [5.267, 9.175, 20.459], [3.628, 9.839, 16.197], [10.446, 9.355, 13.274], [0.038, 8.039, 20.715], [1.763, 1.496, 14.442], [6.432, 1.03, 15.09], [7.879, 2.91, 14.288], [8.71, 6.821, 15.297], [6.872, 7.086, 15.279]]}, "structure_after_r2SCAN": {"cell_angstrom": [10.5, 10.5, 30.0], "elements": "O Si Si Si O O O Si O O O Si Si O Si O Si Si Si O Si O O Si O O O Si Si O O O O O Si O O Si O O Si O O O O Si O O Si O O O O Si O Si O O O Si Si O O Si O O O O O O O O O O O O O O O Hf O O O Hf O O O Hf O O Hf O Hf O O O O Hf O O O Hf O O Hf O O Hf Hf Hf O O O Hf O Hf O O O O O Hf Hf Hf Hf O O O Hf Hf O O Hf O O O Hf Hf Hf O Hf O O O O O Ga O O O O Ga O O Ga Ga O O O Ga Ga O Ga Ga O O O Ga Ga Ga O O Ga O", "tags": "001111000001101110010001101001100011101001111100110101001111100011011110122121111112121212212111211222211221211221212212121221111222122211212221111111111111111111111111111111", "positions_angstrom": [[3.377, 3.662, 6.096], [4.443, 4.417, 7.08], [7.17, 6.565, 9.271], [2.286, 9.654, 16.184], [0.693, 2.102, 15.446], [2.12, 6.08, 13.602], [4.053, 10.207, 8.545], [3.452, 9.07, 7.542], [10.32, 10.194, 5.91], [0.429, 7.787, 7.193], [9.6, 4.135, 7.408], [3.252, 9.702, 12.567], [4.684, 0.215, 9.929], [0.727, 4.237, 5.453], [7.99, 4.389, 13.383], [4.2, 1.735, 10.066], [3.592, 6.735, 13.487], [1.226, 7.245, 8.542], [0.24, 4.218, 8.526], [6.448, 4.493, 15.682], [5.361, 7.169, 7.025], [0.87, 9.965, 8.365], [9.397, 2.346, 5.419], [9.753, 7.589, 10.789], [0.919, 1.251, 10.122], [4.699, 8.564, 6.638], [8.025, 2.274, 10.169], [9.644, 3.925, 5.821], [10.428, 0.563, 9.04], [3.617, 8.341, 13.394], [9.041, 0.012, 9.724], [4.219, 6.012, 6.958], [7.773, 5.666, 8.052], [6.551, 6.678, 6.033], [1.281, 2.311, 11.304], [4.84, 3.911, 11.18], [10.043, 3.938, 9.892], [0.819, 9.331, 6.865], [3.725, 6.672, 18.719], [2.749, 7.837, 8.38], [1.814, 3.294, 6.299], [8.414, 7.391, 9.874], [10.243, 2.536, 11.898], [3.776, 0.397, 13.584], [6.465, 4.978, 13.136], [5.959, 6.018, 15.475], [6.019, 4.172, 6.688], [0.948, 5.666, 8.638], [7.716, 0.683, 10.424], [6.314, 0.168, 9.793], [9.992, 1.498, 7.787], [9.468, 8.774, 11.834], [1.41, 1.772, 5.889], [3.828, 3.293, 10.058], [2.364, 9.515, 6.414], [7.235, 5.285, 6.543], [4.429, 6.224, 12.214], [2.264, 3.42, 10.558], [0.543, 7.887, 9.857], [9.118, 3.181, 10.922], [5.595, 5.221, 11.728], [4.112, 3.984, 8.605], [5.928, 7.349, 8.553], [10.37, 1.303, 6.205], [6.497, 5.809, 10.541], [8.328, 4.187, 11.846], [1.483, 3.366, 7.897], [7.51, 0.542, 12.015], [4.108, 9.848, 11.19], [10.178, 6.242, 11.61], [6.225, 9.234, 17.379], [8.346, 4.826, 5.426], [7.399, 1.322, 18.916], [3.93, 5.68, 22.623], [10.929, 0.429, 22.62], [9.216, 1.735, 20.702], [7.428, 8.207, 22.433], [5.742, 4.19, 20.553], [2.369, 4.285, 20.274], [3.816, 8.206, 20.324], [5.552, 6.904, 20.72], [2.087, 1.865, 20.784], [1.714, 10.582, 17.367], [10.93, 4.206, 24.009], [5.591, 1.933, 17.118], [9.178, 2.912, 24.38], [9.058, 4.233, 20.17], [2.179, 1.542, 22.903], [2.16, 3.886, 17.248], [5.678, 8.164, 24.389], [3.93, 4.204, 24.006], [0.42, 2.124, 18.679], [5.681, 1.541, 22.903], [9.48, 9.795, 16.968], [10.752, 9.849, 19.646], [7.231, 4.055, 18.351], [3.928, 2.953, 22.42], [5.577, 0.333, 18.832], [5.604, 1.648, 20.668], [2.183, 5.352, 24.44], [3.929, 0.426, 22.617], [9.179, 6.798, 22.92], [2.178, 2.912, 24.374], [10.281, 7.769, 14.292], [9.033, 5.389, 18.369], [9.18, 10.609, 24.437], [10.93, 5.682, 22.628], [7.36, 8.089, 20.366], [10.928, 9.461, 24.016], [2.052, 0.368, 19.339], [0.492, 5.23, 18.923], [5.679, 2.911, 24.375], [10.922, 2.957, 22.422], [4.37, 8.098, 17.065], [5.68, 5.351, 24.439], [9.292, 0.59, 18.699], [10.92, 8.208, 22.434], [9.177, 8.166, 24.395], [8.968, 1.687, 16.859], [7.428, 2.955, 22.42], [8.872, 7.043, 16.954], [9.179, 1.545, 22.906], [7.435, 2.934, 20.224], [5.682, 6.793, 22.917], [7.431, 4.204, 24.008], [8.23, 9.337, 19.119], [4.305, 4.086, 18.465], [2.014, 7.184, 20.732], [3.995, 3.013, 20.309], [3.929, 9.46, 24.012], [7.431, 5.68, 22.625], [2.18, 10.607, 24.434], [0.45, 3.393, 20.315], [5.678, 10.607, 24.435], [2.177, 8.165, 24.387], [9.181, 5.353, 24.441], [7.3, 2.794, 16.371], [5.682, 5.529, 19.018], [7.43, 9.459, 24.015], [7.428, 6.587, 19.04], [2.18, 6.794, 22.917], [7.43, 0.427, 22.62], [3.927, 8.205, 22.432], [9.303, 7.335, 20.766], [2.061, 2.036, 12.657], [5.627, 6.451, 17.053], [3.806, 2.788, 17.166], [1.386, 10.197, 14.941], [2.604, 9.702, 20.759], [9.135, 5.377, 14.071], [1.651, 9.693, 12.36], [4.844, 0.782, 15.064], [9.445, 4.221, 16.843], [3.888, 9.364, 18.593], [10.954, 3.158, 16.924], [10.144, 0.544, 15.725], [2.426, 8.08, 16.518], [9.418, 0.149, 14.08], [3.564, 2.119, 15.461], [7.916, 1.137, 13.616], [8.028, 8.676, 17.336], [4.466, 6.389, 14.876], [2.375, 5.221, 18.631], [0.375, 6.324, 13.226], [3.752, 1.546, 18.791], [5.757, 9.417, 20.278], [3.954, 9.896, 16.009], [10.525, 9.382, 13.153], [0.453, 8.245, 20.566], [2.151, 1.519, 14.343], [6.634, 1.091, 14.979], [8.075, 2.966, 14.218], [8.835, 6.92, 15.083], [7.024, 7.118, 14.938]]}, "run_times": ["melt and quench of 2 cells with the learned potential PET-MAD, 64 runs (174 atoms): 2,351 to 6,699 s each on 4 vCPUs (AMD EPYC, Intel Xeon).", "r²SCAN relaxation, 128 runs (174 atoms): 99 to 1,350 s each on 16 vCPUs (AMD EPYC, Intel Xeon).", "HSE06 single point, 4 runs (174 atoms): 418 to 975 s each on 16 vCPUs (AMD EPYC, Intel Xeon)."]}